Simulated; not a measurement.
{"formula": "La2RhIn3", "space_group": "Pmm2", "property": "electric field gradients and quadrupole couplings", "method": {"name": "r²SCAN", "program": "dft", "known_error": "In our tests on 74 crystals, 83 quadrupole couplings of various elements lay typically 10% from the measured ones, and within 25% four times in five, though small ones can be far off."}, "notes": ["The gradients are for atoms at rest. Vzz is the tensor's principal value of largest size. A coupling is the size of eQVzz/h, for the isotope's tabulated quadrupole moment Q (Stone, IAEA, INDC(NDS)-0833, 2021). A site's number counts its element's sites in the structure's order.", "Spin–orbit coupling is left out, which can move the gradients at and beside In. In our tests it moved some heavy elements' by next to nothing, and Bi's in Bi₂Se₃ by over half."], "caution": "Some of these results are doubtful; see the notes after them.", "values": {"sites": {"La1": {"Vzz_1e21_V_per_m2": -3.51, "asymmetry": 0.11, "isotope": "139La", "quadrupole_coupling_size_MHz": 17.5, "highest_NQR_line_MHz": 3.74}, "La2": {"Vzz_1e21_V_per_m2": 2.05, "asymmetry": 0.17, "isotope": "139La", "quadrupole_coupling_size_MHz": 10.2, "highest_NQR_line_MHz": 2.18}, "Rh": {"Vzz_1e21_V_per_m2": 14.0, "asymmetry": 0.31}, "In1": {"Vzz_1e21_V_per_m2": 14.9, "asymmetry": 0.25, "Vzz_axis": "along a", "isotope": "115In", "quadrupole_coupling_size_MHz": 277, "highest_NQR_line_MHz": 46.0}, "In2": {"Vzz_1e21_V_per_m2": -16.2, "asymmetry": 0.95, "Vzz_axis": "along b", "isotope": "115In", "quadrupole_coupling_size_MHz": 303, "highest_NQR_line_MHz": 46.6}, "In3": {"Vzz_1e21_V_per_m2": 12.6, "asymmetry": 0.34, "Vzz_axis": "along a", "isotope": "115In", "quadrupole_coupling_size_MHz": 236, "highest_NQR_line_MHz": 38.9}}}, "structure": {"cell": {"a": 3.936, "b": 4.89, "c": 8.398}, "sites": [["La", "1a", 0, 0, 0], ["La", "1b", 0, 0.5, 0.4312], ["Rh", "1c", 0.5, 0, 0.2715], ["In", "1c", 0.5, 0, 0.6024], ["In", "1d", 0.5, 0.5, 0.1268], ["In", "1d", 0.5, 0.5, 0.785]], "relaxed_in": "r²SCAN", "starting_structure": "a calculated one from the Alexandria database"}, "ground_state": {"method": "r²SCAN", "program": "dft", "energy_above_hull_meV_per_atom": 83, "magnetic_order": "none"}, "notes_on_the_results": {"notes": ["By Löwdin's projections, In1's p orbital along the axis of Vzz holds 0.63 electrons, and the two across it 0.77 each on average; In2's p orbital along the axis of Vzz holds 0.85 electrons, and the two across it 0.71 each on average; In3's p orbital along the axis of Vzz holds 0.66 electrons, and the two across it 0.76 each on average. These counts move charge from anions to cations, so they compare only between sites with like neighbours, and to about 0.03 electron. In our tests an imbalance of under 0.2 electron followed the gradient poorly.", "At La1, La2 and Rh, a coarser mesh of k-points may change the gradient by up to a quarter, or by 0.04 × 10²¹ V/m² where it is small.", "Where the asymmetry is near 1, Vzz's sign and axis say little."]}, "run_times": {"this_property": ["r²SCAN single point with electric field gradients (6 atoms, 2,352 k-points): 25 s on 16 vCPUs (AMD EPYC).", "r²SCAN single point with electric field gradients (6 atoms, 1,120 k-points): 55 s on 4 vCPUs (AMD EPYC).", "r²SCAN single point (6 atoms, 550 k-points): 38 s on 4 vCPUs (AMD EPYC).", "Together these used 13 vCPU-minutes."]}}